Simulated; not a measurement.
{"material": "Al0.75Sc0.25N with Ca on 4.17% of the cation sites and Hf on 4.17% of the cation sites, stress-free", "wanted": "its permittivity, stiffness and piezoelectric constants", "series": ["Wurtzites with 2 Ca on cation sites and 2 Hf on cation sites, in a cell of 48 formula units, stress-free: the host changes", "Al0.75Sc0.25N with 2 X on cation sites and 2 Hf on cation sites, in a cell of 48 formula units, stress-free: the element X changes", "Al0.75Sc0.25N with 2 Ca on cation sites and 2 X on cation sites, in a cell of 48 formula units, stress-free: the element X changes", "Al0.75Sc0.25N with n Ca on cation sites and n Hf on cation sites, in a cell of 48 formula units, stress-free: the number n changes"], "method": "Plane-wave PAW DFT in our DFT code, at 0 K, in a neutral periodic cell of 48 formula units, Al32Sc12Hf2Ca2N48, with a smooth cutoff centred at 570 eV (510 in HSE06). Structures were searched with the learned potential PET-MAD, and relaxed on the forces of r²SCAN+rVV10. The cations are in one fixed quasi-random arrangement. The cell's a and c are relaxed, and it keeps its hexagonal shape. Values in r²SCAN, PBEsol, LDA and HSE06 are each relaxed again in that functional, on its own lattice. Gaps are between the last filled and the first empty level on four k-points that include Γ, after a search for lower electronic states. Optical permittivities and Born charges are by perturbation theory, on k-points that our DFT code refines. The ions' harmonic response, the stiffness and the Berry phases are by finite differences on the k-point (¼, ¼, ¼), and in HSE06 on those four points.", "definitions": "Permittivities are relative and at fixed strain, stiffnesses are at fixed field, and piezoelectric constants are the proper ones. All are those of one domain, with no part from moving walls, hopping defects or a change of phase. Axis 3 is c, from a cation to the anion that it bonds along c, and the tensors are averaged about it. d33f = e33/C33 and e31f = e31 − e33·C13/C33 are a clamped film's, kt² = e33²/(e33² + ε₀·ε33·C33), and the sound speed is the longitudinal one at open circuit. The effective polar frequency is that at which one vibration with all the Born charges' strength would give the ions' part of the permittivity. The shifts are means along axis 3, for a field or a strain along it, and linearity is tested only there. Coordinations are Hoppe's effective ones.", "known_errors": ["Mean errors of r²SCAN+rVV10 against measurements at room temperature, with marks that were set beforehand: undoped wurtzites' stiffness, 5% on 15 values (mark 10%); undoped wurtzites' piezoelectric constants, 17% on 6 values (mark 20%); undoped wurtzites' static permittivity, 8% on 5 values (mark 15%); AlScN's stiffness, 5% on 14 values (mark 10%) and 8% on 6 changes with doping (mark 50%); AlScN's piezoelectric constants e, 10% on 11 values (mark 20%) and 22% on 2 changes with doping (mark 50%); AlScN's piezoelectric constants d, 13% on 7 values (mark 30%); d33 in wurtzite alloys other than AlScN, 57% on 4 values (mark 30%), which misses; their gain in d33, 37% on 6 changes with doping (mark 50%); AlN alloys' coupling, 36% on 7 values (mark 30%) and 65% on 2 changes with doping (mark 50%), which misses; AlN alloys' sound speed, 6% on 5 values (mark 7%) and 20% on 3 changes with doping (mark 50%); AlN alloys' static permittivity, 19% on 8 values (mark 20%); wurtzites' optical permittivity, 12% on 11 values (mark 10%) and 37% on 5 changes with doping (mark 50%), which misses.", "For AlN and its alloys alone, the sizes were off by these amounts: static permittivity −35 to +15% (9 values); constants e −13 to +24% (14 values); constants d −22 to +28% (9 values); coupling −4 to +94% (7 values); stiffness −16 to +14% (19 values); optical permittivity −6 to −3% (3 values).", "Most alloys' measured values are films' or resonators', and laboratories differ by up to about half, so that error may not all be the method's. Strained films, GaN's piezoelectric constants and hosts other than AlN, GaN and ZnO weren't checked against measurements.", "Against denser k-meshes, in three alloys, the semilocal permittivities, stiffnesses and e33 moved by 0.2% at most, and the shears' e by under 2%.", "In 8 polar cells VASP, along our DFT code's patterns of shifts, differed on average by 12.6% in the ions' part of ε33, 1.2% in e33 and 0.3% in C33.", "In 12 nitride alloys, the standard deviation between two or three quasi-random arrangements was 0 to 8% in e33, 1 to 12% in d33f and 0 to 5% in ε33."], "phases": {"wurtzite": {"static_permittivity_33": {"r²SCAN+rVV10": 12.87, "r²SCAN": 12.9, "PBEsol": 13.82, "LDA": 13.59, "HSE06": 12.76}, "static_permittivity_11": {"r²SCAN+rVV10": 9.48, "r²SCAN": 9.52, "PBEsol": 10.04, "LDA": 9.85, "HSE06": 9.31}, "optical_permittivity_33": {"r²SCAN+rVV10": 5.19, "r²SCAN": 5.17, "PBEsol": 5.7, "LDA": 5.64, "HSE06": 4.95}, "optical_permittivity_11": {"r²SCAN+rVV10": 4.97, "r²SCAN": 4.95, "PBEsol": 5.41, "LDA": 5.36, "HSE06": 4.74}, "e33_C_per_m2": {"r²SCAN+rVV10": 2.3, "r²SCAN": 2.22, "PBEsol": 2.45, "LDA": 2.57, "HSE06": 2.31}, "e31_C_per_m2": {"r²SCAN+rVV10": -0.71, "r²SCAN": -0.68, "PBEsol": -0.74, "LDA": -0.78, "HSE06": -0.7}, "e15_C_per_m2": {"r²SCAN+rVV10": -0.3, "r²SCAN": -0.29, "PBEsol": -0.3, "LDA": -0.32, "HSE06": -0.29}, "d33_pm_per_V": {"r²SCAN+rVV10": 17.7, "r²SCAN": 16.7, "PBEsol": 22.8, "LDA": 24.1, "HSE06": 18.0}, "d31_pm_per_V": {"r²SCAN+rVV10": -6.7, "r²SCAN": -6.3, "PBEsol": -8.5, "LDA": -9.0, "HSE06": -6.8}, "d15_pm_per_V": {"r²SCAN+rVV10": -3.1, "r²SCAN": -2.9, "PBEsol": -3.3, "LDA": -3.3, "HSE06": -2.9}, "d33f_pm_per_V": {"r²SCAN+rVV10": 10.1, "r²SCAN": 9.71, "PBEsol": 12.08, "LDA": 12.33, "HSE06": 10.28}, "e31f_C_per_m2": {"r²SCAN+rVV10": -2.02, "r²SCAN": -1.91, "PBEsol": -2.28, "LDA": -2.46, "HSE06": -2.03}, "thickness_coupling_kt2_percent": {"r²SCAN+rVV10": 16.9, "r²SCAN": 15.9, "PBEsol": 19.5, "LDA": 20.9, "HSE06": 17.4}, "C33_GPa": {"r²SCAN+rVV10": 228, "r²SCAN": 229, "PBEsol": 203, "LDA": 209, "HSE06": 225}, "C11_GPa": {"r²SCAN+rVV10": 300, "r²SCAN": 299, "PBEsol": 283, "LDA": 297, "HSE06": 302}, "C12_GPa": {"r²SCAN+rVV10": 149, "r²SCAN": 145, "PBEsol": 145, "LDA": 155, "HSE06": 146}, "C13_GPa": {"r²SCAN+rVV10": 129, "r²SCAN": 127, "PBEsol": 128, "LDA": 137, "HSE06": 129}, "C44_GPa": {"r²SCAN+rVV10": 97, "r²SCAN": 97, "PBEsol": 91, "LDA": 95, "HSE06": 99}, "sound_speed_along_c_km_per_s": {"r²SCAN+rVV10": 8.56, "r²SCAN": 8.56, "PBEsol": 8.22, "LDA": 8.3, "HSE06": 8.55}, "gap_eV": {"r²SCAN+rVV10": 3.37, "r²SCAN": 3.38, "PBEsol": 2.97, "LDA": 2.96, "HSE06": 4.28}, "lattice_constants_A": {"r²SCAN+rVV10": [3.271, 5.023], "r²SCAN": [3.274, 5.037], "PBEsol": [3.277, 5.006], "LDA": [3.253, 4.955], "HSE06": [3.273, 5.022]}, "what_explains_them_in_r²SCAN+rVV10": {"c_over_a": 1.535, "mean_u": 0.3944, "least_and_most_buckling_of_a_column_A": [0.32, 0.64], "volume_per_cation_site_A3": 23.27, "density_g_per_cm3": 3.735, "by_element": {"Al": {"coordination": 4.0, "bond_A": 1.907, "bader_charge_e": 2.49, "born_charge_11_33_e": [2.63, 2.75], "shift_against_N_pm_per_MV_per_cm": 0.27, "shift_against_N_pm_per_percent_of_strain": 1.0}, "Hf": {"coordination": 4.1, "bond_A": 2.045, "bader_charge_e": 2.32, "born_charge_11_33_e": [3.61, 4.1], "shift_against_N_pm_per_MV_per_cm": 0.35, "shift_against_N_pm_per_percent_of_strain": 1.64}, "Sc": {"coordination": 4.0, "bond_A": 2.082, "bader_charge_e": 1.88, "born_charge_11_33_e": [3.01, 3.28], "shift_against_N_pm_per_MV_per_cm": 0.47, "shift_against_N_pm_per_percent_of_strain": 2.2}, "Ca": {"coordination": 4.1, "bond_A": 2.261, "bader_charge_e": 1.43, "born_charge_11_33_e": [2.13, 2.12], "shift_against_N_pm_per_MV_per_cm": 0.34, "shift_against_N_pm_per_percent_of_strain": 2.21}, "N": {"coordination": 3.7, "bond_A": 1.946, "bader_charge_e": -2.29, "born_charge_11_33_e": [-2.74, -2.91]}}, "largest_shear_stress_that_the_held_shape_leaves_GPa": 0.6, "effective_polar_frequency_11_33_per_cm": [602, 490], "ions'_part_of_the_permittivity_33": {"linear": 7.68, "between fields of ±1 MV/cm": 7.67}, "with_the_ions_clamped": {"e33_C_per_m2": -0.5, "C33_GPa": 371}, "ions'_part_of_e33_C_per_m2": {"linear": 2.79, "between strains of ±0.5%": 2.8}}}}, "changes": {"from": "AlN with Sc on 25% of the cation sites, stress-free", "the wurtzite phase's static permittivity along c": {"r²SCAN+rVV10": 0.9, "r²SCAN": 0.92, "PBEsol": 1.02, "LDA": 1.01, "HSE06": 0.9, "methods_agree_on_the_sign": "yes"}, "the wurtzite phase's e33, in C/m²": {"r²SCAN+rVV10": 0.05, "r²SCAN": 0.05, "PBEsol": 0.09, "LDA": 0.08, "HSE06": 0.04, "methods_agree_on_the_sign": "yes"}, "the wurtzite phase's d33 with its plane clamped, in pm/V": {"r²SCAN+rVV10": 1.04, "r²SCAN": 1.05, "PBEsol": 1.53, "LDA": 1.49, "HSE06": 1.08, "methods_agree_on_the_sign": "yes"}, "the wurtzite phase's thickness coupling kt², in %": {"r²SCAN+rVV10": 0.8, "r²SCAN": 0.9, "PBEsol": 1.5, "LDA": 1.4, "HSE06": 0.8, "methods_agree_on_the_sign": "yes"}, "the wurtzite phase's C33, in GPa": {"r²SCAN+rVV10": -20, "r²SCAN": -22, "PBEsol": -21, "LDA": -21, "HSE06": -21, "methods_agree_on_the_sign": "yes"}}, "r²SCAN+rVV10_structure_of_the_wurtzite_phase": {"cell_A": [[9.813, 0.0, 0.0], [0.0, 11.331, 0.0], [0.0, 0.0, 10.045]], "fractional_positions": {"Al": "0.0010 0.0020 0.0026; 0.1625 0.2459 0.0088; 0.9991 0.1612 0.2509; 0.1608 0.4048 0.2512; 0.9938 0.9987 0.5008; 0.1541 0.2490 0.4975; 0.9958 0.1562 0.7553; 0.9994 0.4919 0.0048; 0.1593 0.9230 0.2576; 0.9980 0.5041 0.5022; 0.1567 0.7537 0.5127; 0.9894 0.6727 0.7522; 0.1601 0.9206 0.7473; 0.3332 0.1736 0.2652; 0.5048 0.4095 0.2632; 0.5097 0.2467 0.5012; 0.3336 0.4949 0.0160; 0.5017 0.7581 0.9982; 0.5081 0.9246 0.2581; 0.5089 0.7558 0.5046; 0.5013 0.9162 0.7466; 0.8415 0.2410 0.0017; 0.6675 0.1626 0.2564; 0.6736 0.9972 0.5046; 0.8344 0.2380 0.5024; 0.6734 0.1566 0.7500; 0.8325 0.7596 0.9981; 0.8323 0.9245 0.2533; 0.6703 0.5068 0.5035; 0.8356 0.7532 0.5073; 0.6723 0.6847 0.7535; 0.8398 0.9175 0.7495", "Hf": "0.1648 0.4142 0.7547; 0.8360 0.4090 0.7335", "Sc": "0.1612 0.7530 0.9810; 0.3249 0.9986 0.0129; 0.4993 0.2480 0.0006; 0.3323 0.9945 0.4798; 0.3307 0.1587 0.7361; 0.4998 0.4143 0.7365; 0.3352 0.6794 0.2389; 0.3286 0.5009 0.4744; 0.3398 0.6717 0.7426; 0.6719 0.9930 0.9933; 0.8324 0.4058 0.2597; 0.6665 0.6760 0.2475", "Ca": "0.0020 0.6710 0.2427; 0.6700 0.5069 0.9882", "N": "0.9999 0.0027 0.1943; 0.1660 0.2423 0.1997; 0.9970 0.1618 0.4408; 0.1447 0.4091 0.4431; 0.9988 0.0004 0.6893; 0.1446 0.2453 0.6873; 0.0034 0.1635 0.9458; 0.1687 0.4150 0.9589; 0.0058 0.4782 0.1882; 0.1805 0.7786 0.1788; 0.9980 0.6663 0.4697; 0.1450 0.9099 0.4450; 0.0028 0.5119 0.6934; 0.1522 0.7565 0.7091; 0.9796 0.6534 0.9452; 0.1545 0.9290 0.9324; 0.3336 0.0077 0.2331; 0.5015 0.2470 0.2141; 0.3306 0.1840 0.4577; 0.5163 0.4114 0.4586; 0.3315 0.9825 0.6896; 0.5174 0.2365 0.6904; 0.3185 0.1695 0.9444; 0.4742 0.4135 0.9373; 0.3324 0.4843 0.2154; 0.5010 0.7734 0.1860; 0.3322 0.6875 0.4592; 0.5205 0.9130 0.4449; 0.3252 0.4987 0.6808; 0.5150 0.7592 0.6904; 0.3465 0.6566 0.9593; 0.4898 0.9138 0.9337; 0.6664 0.0054 0.2021; 0.8327 0.2320 0.1924; 0.6708 0.1617 0.4469; 0.8336 0.4120 0.4781; 0.6706 0.9954 0.6984; 0.8354 0.2288 0.6892; 0.6817 0.1690 0.9365; 0.8604 0.3958 0.9339; 0.6581 0.4948 0.2149; 0.8227 0.7754 0.1822; 0.6710 0.6694 0.4573; 0.8339 0.9171 0.4459; 0.6725 0.5187 0.7025; 0.8350 0.7577 0.6956; 0.6670 0.7001 0.9388; 0.8537 0.9163 0.9357"}}, "run_times": ["one phase's search with PET-MAD, and its r²SCAN+rVV10 relaxations in our DFT code, 2 runs (96 atoms): 162 to 272 s each on 4 vCPUs (AMD EPYC).", "r²SCAN+rVV10 relaxations and responses to fields and strains, for 1 phase, in our DFT code (96 atoms): 1,203 s on 16 vCPUs (Intel Xeon).", "the phases relaxed again in r²SCAN, in our DFT code, with steps from PET-MAD (96 atoms): 86 s on 8 vCPUs (AMD EPYC).", "r²SCAN relaxations and responses to fields and strains, for 1 phase, in our DFT code (96 atoms): 493 s on 16 vCPUs (AMD EPYC).", "the phases relaxed again in PBEsol, in our DFT code, with steps from PET-MAD (96 atoms): 56 s on 8 vCPUs (Intel Xeon).", "PBEsol relaxations and responses to fields and strains, for 1 phase, in our DFT code (96 atoms): 443 s on 16 vCPUs (Intel Xeon).", "the phases relaxed again in LDA, in our DFT code, with steps from PET-MAD (96 atoms): 120 s on 8 vCPUs (Intel Xeon).", "LDA relaxations and responses to fields and strains, for 1 phase, in our DFT code (96 atoms): 503 s on 16 vCPUs (Intel Xeon).", "HSE06 relaxations and responses to fields and strains, for 1 phase, in our DFT code (96 atoms): 5,540 s on 16 vCPUs (Intel Xeon)."]}